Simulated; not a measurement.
{"formula": "InGaAs2", "space_group": "R3m", "property": "surface energy and band edges", "of": {"face": "(1 0 -1 1)", "terminations": ["In, with As at 1.35 Å beneath it as cut", "As, with Ga at 1.31 Å beneath it as cut"]}, "method": {"name": "r²SCAN+rVV10 on a slab", "program": "dft"}, "notes": ["The cut breaks 7.0 In–As (2.58 to 2.63 Å) and 3.5 Ga–As (2.51 Å) bonds per nm², for the two new faces together.", "The slab's two sides differ, so its energy and stress are their means, and any pair of numbers is in the order of the terminations.", "The slab is bare and stoichiometric. A learned potential (PET-OMat) chose its cut."], "caution": "Some of these results are doubtful; see the notes after them.", "values": {"mean_surface_energy_J_per_m2": null, "ionisation_energy_eV": null, "electron_affinity_eV": null}, "structure": {"cell": {"a": 4.147, "c": 20.384}, "sites": [["In", "3a", 0, 0, 0], ["Ga", "3a", 0, 0, 0.4995], ["As", "3a", 0, 0, 0.1291], ["As", "3a", 0, 0, 0.619]], "relaxed_in": "r²SCAN+rVV10", "starting_structure": "a calculated one from the Alexandria database", "slab": {"atoms": 24, "thickness_A": 21.2, "surface_cell": {"a": 4.15, "b": 7.2, "gamma": 106.7}}}, "ground_state": {"method": "r²SCAN+rVV10", "program": "dft", "energy_above_hull_meV_per_atom": 34, "magnetic_order": "none"}, "notes_on_the_results": {"notes": ["As cut, the slab seems to have an electric field inside, from a polar cut or from charge that passes between its sides, and it wasn't relaxed. Another termination of this face needn't have one. Such a field tilts a slab's levels, and makes its energy depend on its thickness. So its figures are unreliable, and none is given as a value.", "The remaining notes are on the crystal's structure and ground state.", "Another structure of this formula, one from Alexandria in space group I-42d, lies 25 meV per atom below the crystal.", "In r²SCAN+rVV10, a gap as narrow as this crystal's is often half the real one, or less."], "on_the_method": {"known_error": "None applies, since it gives no value."}}, "run_times": {"this_property": ["The learned potential PET-OMat, first guess at the structure, which DFT may not use (4 atoms): 10 s on 4 vCPUs (AMD EPYC).", "The learned potential PET-OMat, screening and relaxations of candidate slabs, 4 runs (at most 128 atoms): from 29 s (1 face) to 3.4 min (12 faces) on 16 vCPUs, summing to 5.5 min.", "r²SCAN+rVV10 relaxation in a fixed cell, 4 runs (cell with vacuum): from 31 s (28 atoms, 12 k-points, 4 steps) to 75 s (40 atoms, 16 k-points, 5 steps) on 16 vCPUs (AMD EPYC), summing to 3.8 min.", "r²SCAN+rVV10 single point, 18 runs: from 20 s (28 atoms, 8 k-points, cell with vacuum) to 4.6 min (56 atoms, 56 k-points, cell with vacuum) on 16 vCPUs (AMD EPYC), summing to 26 min.", "r²SCAN+rVV10 single point, 7 runs: from 19 s (4 atoms, 272 k-points) to 1.9 min (4 atoms, 2,128 k-points) on 4 vCPUs (AMD EPYC), summing to 4.4 min.", "r²SCAN+rVV10 single point with band energies, 2 runs (40 atoms, cell with vacuum): 76 s (21 k-points, bands at 21 k-points) and 84 s (16 k-points, bands at 20 k-points) on 16 vCPUs (AMD EPYC).", "r²SCAN+rVV10 single point with band energies (4 atoms, 196 k-points, bands at 1 k-point): 8 s on 4 vCPUs (AMD EPYC).", "HSE06 single point with band energies, 2 runs (4 atoms, 196 k-points): 16 s (bands at 3 k-points) and 24 s (bands at 2 k-points) on 16 vCPUs (AMD EPYC).", "HSE06 single point, 2 runs (28 atoms, cell with vacuum): 9.3 min (9 k-points) and 13 min (8 k-points) on 16 vCPUs (AMD EPYC).", "Together these used 17 vCPU-hours.", "These runs were for 6 cuts of its faces together."]}}